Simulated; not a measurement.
{"material": "amorphous Hf₀.₆P₀.₄O₂.₂ on GaN", "family": "amorphous insulators on GaN and silicon carbide", "design": {"channel": "GaN", "host": "Hf", "guest": "P", "share": 0.4, "nitrogen": 0}, "what": "one cell of amorphous Hf₀.₆P₀.₄O₂.₂", "formula": "Hf18O66P12", "method": "Quenched from the melt with the learned potential PET-MAD, which also gave the vibrations, and relaxed with its cell in r²SCAN (our DFT code). The gap with vibrations is from one snapshot, so its difference from the gap at rest is noisy. A gap is at Γ. It passes over one filled level for every 20 anions, and up to as many empty ones that are spread over fewer than ten atoms. The optical permittivity is from r²SCAN in VASP.", "check_against_measurements": {"summary": "Barriers for holes were compared with 18 photoemission values from three groups, mostly of simple oxides on GaN. A change of insulator within one group's values was 0.63 eV off, against 1.03 eV for predicting no change, but among the metal oxides alone it was hardly better than predicting no change. Barriers for electrons failed the same check (1.6 eV off, no better than no change), and oxynitrides, the interface's own dipole and the other properties are unchecked.", "properties": {"barrier for holes": {"bar": "missed, with an error in a change of 0.63 eV, where 0.5 was allowed and predicting no change gives 1.03", "least_change_taken_as_resolved": "0.65 eV"}}, "failed": {"barrier for electrons": "an error in a change of 1.63 eV, against a bar of 0.50 and 1.60 for predicting no change"}}, "known_limit": "Against 12 measured cases on GaN and SiC, ten of this method's conduction edges were within about 0.8 eV, as often high as low. MgO's was about 3 eV too low, and that of an oxide of Al and Ti 1.5 eV too high. So a change in the barrier for electrons between insulators was no better than predicting none.", "caveats": ["By our own rule, a cell is partly crystallised if its cations' strongest Bragg peak is over half a perfect crystal's. Glassy ones have 0.15 to 0.4 of it, and some lie between.", "The hybrid's gaps of these glasses can miss those of real films by about 2 eV either way. Silica's is 9.9 eV against a measured 8.9 (Afanas'ev and Stesmans, 2000), and MgO's barriers on GaN are 2.3 eV for holes and 0.1 for electrons, against a measured 1.2 and 2.8 (Supardan and colleagues, 2019)."], "quench_ps": 14.1, "partly_crystallised": false, "density_g_cm3": 5.659, "optical_permittivity_zz": 3.085, "gap_ev": {"r2scan": 4.91, "hse06": 6.089, "dielectric_dependent_pbe0": 7.614, "dielectric_dependent_pbe0_with_vibrations": 7.394}, "cations": {"Hf": {"anions_around": 6.056, "median_bond_angstrom": 2.094}, "P": {"anions_around": 4.0, "median_bond_angstrom": 1.534}}, "largest_force_left_ev_angstrom": 0.044, "structure_from_learned_potential": {"lattice_angstrom": [[11.134, 0.0, 0.0], [0.0, 11.134, 0.0], [0.0, 0.0, 11.134]], "sites_fractional": [["Hf", 0.2433, 0.6504, 0.1054], ["O", 0.2403, 0.3352, 0.2148], ["O", 0.0777, 0.3571, 0.9908], ["O", 0.629, 0.4563, 0.6923], ["Hf", 0.1256, 0.0504, 0.9411], ["P", 0.8462, 0.1454, 0.0923], ["P", 0.0259, 0.062, 0.3754], ["Hf", 0.2839, 0.0913, 0.5509], ["O", 0.6525, 0.144, 0.3739], ["O", 0.7012, 0.542, 0.4873], ["O", 0.1729, 0.4596, 0.4995], ["P", 0.6091, 0.1187, 0.508], ["O", 0.8778, 0.275, 0.1193], ["O", 0.8215, 0.7473, 0.9377], ["O", 0.158, 0.0336, 0.4102], ["P", 0.3915, 0.1413, 0.7797], ["P", 0.4007, 0.6597, 0.364], ["O", 0.2464, 0.2338, 0.4557], ["Hf", 0.7134, 0.8415, 0.6388], ["O", 0.5584, 0.1139, 0.1697], ["O", 0.6592, 0.9994, 0.5496], ["O", 0.344, 0.4829, 0.7729], ["O", 0.8379, 0.4502, 0.6425], ["O", 0.1648, 0.6268, 0.9513], ["O", 0.2424, 0.7073, 0.6758], ["Hf", 0.0156, 0.4119, 0.5888], ["O", 0.1524, 0.0389, 0.661], ["O", 0.0344, 0.4341, 0.2213], ["P", 0.9555, 0.4837, 0.3194], ["Hf", 0.8089, 0.9451, 0.8976], ["Hf", 0.1681, 0.6451, 0.5144], ["O", 0.0907, 0.4044, 0.7738], ["O", 0.7827, 0.0957, 0.2093], ["O", 0.0245, 0.1808, 0.3087], ["Hf", 0.4584, 0.3775, 0.6934], ["Hf", 0.3901, 0.0993, 0.089], ["O", 0.9776, 0.0932, 0.0738], ["Hf", 0.3897, 0.825, 0.6427], ["O", 0.1184, 0.7947, 0.4352], ["O", 0.3303, 0.0116, 0.2262], ["Hf", 0.9822, 0.7782, 0.3057], ["O", 0.7101, 0.6936, 0.143], ["O", 0.7464, 0.6566, 0.6741], ["O", 0.3989, 0.8082, 0.8281], ["O", 0.4003, 0.0219, 0.7085], ["O", 0.4525, 0.9541, 0.9944], ["P", 0.0289, 0.321, 0.8693], ["O", 0.0577, 0.5845, 0.647], ["O", 0.1948, 0.1401, 0.0833], ["O", 0.8186, 0.0988, 0.7578], ["O", 0.3319, 0.9195, 0.4968], ["O", 0.5068, 0.2155, 0.7987], ["P", 0.8079, 0.7639, 0.0728], ["O", 0.4742, 0.1315, 0.5079], ["P", 0.6499, 0.0582, 0.2562], ["Hf", 0.3103, 0.3818, 0.4024], ["O", 0.9884, 0.965, 0.8598], ["O", 0.3182, 0.1227, 0.8945], ["O", 0.3411, 0.4959, 0.0925], ["O", 0.8876, 0.8868, 0.6501], ["O", 0.5457, 0.7811, 0.5998], ["O", 0.7708, 0.1127, 0.9843], ["O", 0.019, 0.5998, 0.3697], ["O", 0.82, 0.7563, 0.3811], ["O", 0.4058, 0.2828, 0.0646], ["P", 0.367, 0.8559, 0.9509], ["O", 0.3913, 0.7775, 0.296], ["Hf", 0.0701, 0.2614, 0.1519], ["Hf", 0.2529, 0.8931, 0.3259], ["Hf", 0.7075, 0.639, 0.3212], ["O", 0.9427, 0.3971, 0.4249], ["Hf", 0.1916, 0.5715, 0.7875], ["O", 0.9931, 0.9583, 0.2898], ["O", 0.3722, 0.7503, 0.0408], ["O", 0.8929, 0.3318, 0.8568], ["P", 0.7251, 0.5338, 0.6211], ["O", 0.4424, 0.3822, 0.2658], ["O", 0.0699, 0.1921, 0.84], ["P", 0.3624, 0.3749, 0.1546], ["O", 0.3595, 0.6765, 0.4969], ["O", 0.5253, 0.611, 0.3461], ["O", 0.6751, 0.8965, 0.7965], ["O", 0.4293, 0.4072, 0.5284], ["O", 0.2358, 0.9046, 0.9547], ["O", 0.8306, 0.5171, 0.2735], ["Hf", 0.7939, 0.263, 0.7101], ["O", 0.3237, 0.2278, 0.6908], ["O", 0.9279, 0.7357, 0.1394], ["Hf", 0.9736, 0.0385, 0.6704], ["O", 0.7844, 0.901, 0.0775], ["O", 0.2962, 0.5763, 0.3195], ["O", 0.1606, 0.7745, 0.2086], ["O", 0.6668, 0.2228, 0.5819], ["O", 0.9481, 0.0602, 0.4857], ["O", 0.9515, 0.2459, 0.632], ["O", 0.6378, 0.9319, 0.2889]]}, "structure_after_r2scan": {"lattice_angstrom": [[10.849, -0.466, 0.137], [-0.466, 11.25, -0.059], [0.137, -0.059, 11.178]], "sites_fractional": [["Hf", 0.2429, 0.6479, 0.1118], ["O", 0.2481, 0.324, 0.213], ["O", 0.0723, 0.3627, 0.9925], ["O", 0.6013, 0.4893, 0.6898], ["Hf", 0.1519, 0.0559, 0.8963], ["P", 0.8449, 0.1273, 0.0963], ["P", 0.0468, 0.0667, 0.3812], ["Hf", 0.3033, 0.095, 0.562], ["O", 0.6722, 0.1469, 0.3746], ["O", 0.6961, 0.5192, 0.4793], ["O", 0.1539, 0.4605, 0.4995], ["P", 0.6197, 0.1174, 0.505], ["O", 0.876, 0.2582, 0.1265], ["O", 0.8301, 0.7362, 0.9366], ["O", 0.1769, 0.0387, 0.4234], ["P", 0.4477, 0.1411, 0.7811], ["P", 0.3928, 0.6677, 0.3643], ["O", 0.2573, 0.2453, 0.4924], ["Hf", 0.7193, 0.8382, 0.6234], ["O", 0.5601, 0.1268, 0.1775], ["O", 0.6595, 0.9996, 0.5478], ["O", 0.3135, 0.5076, 0.7592], ["O", 0.8111, 0.4424, 0.6526], ["O", 0.1559, 0.6266, 0.9628], ["O", 0.2257, 0.7204, 0.6775], ["Hf", 0.9872, 0.4064, 0.5937], ["O", 0.1707, 0.0587, 0.6982], ["O", 0.0454, 0.4226, 0.2326], ["P", 0.9515, 0.4712, 0.3184], ["Hf", 0.8093, 0.9278, 0.9014], ["Hf", 0.1501, 0.6463, 0.5153], ["O", 0.0683, 0.4133, 0.7775], ["O", 0.7777, 0.0675, 0.2094], ["O", 0.0583, 0.1772, 0.3048], ["Hf", 0.4306, 0.4194, 0.6708], ["Hf", 0.3946, 0.1085, 0.0844], ["O", 0.9753, 0.0822, 0.0819], ["Hf", 0.3913, 0.8262, 0.642], ["O", 0.114, 0.7957, 0.4374], ["O", 0.3143, 0.0166, 0.214], ["Hf", 0.9792, 0.774, 0.3064], ["O", 0.7049, 0.6606, 0.1347], ["O", 0.7625, 0.6604, 0.6433], ["O", 0.4083, 0.8137, 0.8268], ["O", 0.4271, 0.0261, 0.7052], ["O", 0.4632, 0.9643, 0.9946], ["P", 0.0151, 0.3232, 0.8751], ["O", 0.0347, 0.5838, 0.6476], ["O", 0.2012, 0.1474, 0.0504], ["O", 0.812, 0.077, 0.7643], ["O", 0.3339, 0.9232, 0.5049], ["O", 0.5786, 0.1833, 0.8145], ["P", 0.8019, 0.7478, 0.0709], ["O", 0.4815, 0.1275, 0.4935], ["P", 0.6392, 0.0597, 0.2613], ["Hf", 0.2868, 0.3857, 0.3977], ["O", 0.9921, 0.9659, 0.8524], ["O", 0.3572, 0.1329, 0.8883], ["O", 0.3431, 0.4975, 0.0919], ["O", 0.8982, 0.8996, 0.6255], ["O", 0.544, 0.772, 0.5958], ["O", 0.7687, 0.0925, 0.9879], ["O", 0.0104, 0.5957, 0.3684], ["O", 0.8053, 0.739, 0.3722], ["O", 0.4268, 0.2947, 0.0698], ["P", 0.3732, 0.8634, 0.9482], ["O", 0.3888, 0.7824, 0.2951], ["Hf", 0.0742, 0.25, 0.1392], ["Hf", 0.2568, 0.8951, 0.3291], ["Hf", 0.7001, 0.6076, 0.3134], ["O", 0.9232, 0.3901, 0.4265], ["Hf", 0.1635, 0.5879, 0.7915], ["O", 0.0045, 0.9555, 0.3065], ["O", 0.3682, 0.7612, 0.0398], ["O", 0.8742, 0.3212, 0.8729], ["P", 0.7185, 0.533, 0.6127], ["O", 0.446, 0.4047, 0.2697], ["O", 0.0579, 0.2003, 0.8421], ["P", 0.3737, 0.3836, 0.1552], ["O", 0.3449, 0.6847, 0.4952], ["O", 0.5207, 0.6285, 0.3527], ["O", 0.6859, 0.8685, 0.789], ["O", 0.4134, 0.45, 0.5091], ["O", 0.2434, 0.9117, 0.942], ["O", 0.8308, 0.497, 0.261], ["Hf", 0.7639, 0.2343, 0.7437], ["O", 0.3968, 0.2375, 0.6977], ["O", 0.9237, 0.7401, 0.1399], ["Hf", 0.9745, 0.0539, 0.6733], ["O", 0.7622, 0.8763, 0.0767], ["O", 0.287, 0.5791, 0.3149], ["O", 0.1586, 0.7698, 0.2127], ["O", 0.674, 0.2202, 0.5842], ["O", 0.9687, 0.0856, 0.4907], ["O", 0.9312, 0.2434, 0.6483], ["O", 0.5944, 0.9402, 0.2997]]}, "run_times": ["r²SCAN and HSE06 on the channel's crystal in our DFT code (4 atoms): 11 s on 16 vCPUs (Intel Xeon).", "melt, quench and vibrations of the glass with PET-MAD, 6 runs (96 atoms): 1,953 to 2,842 s each on 4 vCPUs (AMD EPYC).", "r²SCAN relaxation of the glass in our DFT code, 6 runs (96 atoms): 174 to 412 s each on 16 vCPUs (AMD EPYC, Intel Xeon).", "levels of the glass in our DFT code, once with HSE06 and twice with dielectric-dependent PBE0, 6 runs (96 atoms): 383 to 641 s each on 16 vCPUs (AMD EPYC, Intel Xeon).", "melt and quench of the insulator on the channel with PET-MAD, 10 runs (289 atoms): 849 to 1,989 s each on 16 vCPUs (AMD EPYC, Intel Xeon).", "r²SCAN relaxation of the stack in our DFT code, 10 runs (379 atoms): 580 to 1,267 s each on 16 vCPUs (Intel Xeon)."]}